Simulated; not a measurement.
{"formula": "BiCrTaO6", "space_group": "Cmm2", "property": "refractive index and optical absorption", "method": {"name": "r²SCAN+U by independent particles, moved to HSE06's gap, without excitons, local fields, phonons or spin–orbit coupling", "program": "dft", "known_error": "We have no test on magnets, and in our tests on 54 other crystals with direct gaps over 1.2 eV, it missed the refractive index measured below the gap by 3% on average."}, "notes": ["HSE06 can hold up moments and open a false gap in a compound that is really a metal, as many with one d electron or a mixed valence are.", "The onsets share the error of HSE06's gap. In our tests on 44 magnetic insulators of 3d metals, HSE06 missed the measured gap, mostly an edge of absorption, by 0.7 eV on average, and was usually too wide.", "Coordinates of k are in the reciprocal axes of the conventional cell.", "The remaining notes are on the crystal's structure and ground state.", "In our tests on oxides, the gap in r²SCAN with a U missed measured ones by 0.5 eV on average, and was about as often too wide as too narrow.", "r²SCAN+U can choose the wrong magnetic order, or give one to a crystal that really has none."], "caution": "Some of these results are doubtful; see the notes after them.", "structure": {"cell": {"a": 6.702, "b": 6.844, "c": 9.562}, "sites": [["Bi", "2a", 0, 0, 0], ["Bi", "2b", 0, 0.5, 0.4881], ["Cr", "2a", 0, 0, 0.3296], ["Cr", "2b", 0, 0.5, 0.8193], ["Ta", "2a", 0, 0, 0.662], ["Ta", "2b", 0, 0.5, 0.1543], ["O", "4d", 0.1842, 0, 0.4915], ["O", "4d", 0.2078, 0, 0.7959], ["O", "4d", 0.2097, 0, 0.1836], ["O", "4e", 0, 0.2967, 0.3193], ["O", "4e", 0, 0.3011, 0.661], ["O", "4e", 0, 0.3279, 0.9924]], "relaxed_in": "r²SCAN+U (U = 1 eV on Cr)", "starting_structure": "a calculated one from the Alexandria database"}, "values": {"refractive_index_at_long_wavelengths": 2.48, "electronic_permittivity": 6.13, "refractive_index_at_589_nm": 2.3, "refractive_index_at_589_nm_by_polarisation": {"along a": 2.3, "along b": 2.37, "along c": 2.22}, "birefringence_at_long_wavelengths": 0.242, "birefringence_at_589_nm": 0.147, "abbe_number": null, "onset_of_direct_absorption_at_1_per_μm_eV": 1.5, "onset_above_band_gap_eV": 0.66, "onset_of_direct_absorption_at_10_per_μm_eV": 3.06, "direct_absorption_at_589_nm_per_μm": 6.8, "efficiency_of_an_ideal_solar_cell_0.5_μm_thick_by_direct_absorption_percent": 14.3}, "ground_state": {"method": "r²SCAN+U", "program": "dft", "energy_above_hull_meV_per_atom": 124, "magnetic_order": "ferrimagnetic"}, "notes_on_the_results": {"notes": ["Every transition is moved up by 0.76 eV, which makes the least direct gap 1.35 eV, as in HSE06. The band gap in HSE06 is 0.84 eV, and without phonons nothing is absorbed between the two.", "The transition across r²SCAN+U's least direct gap, at the zone-boundary point k = (0, 1, 0), is forbidden or nearly so: its Kane energy 2|p|²/m is under 0.01 eV. The first transition at that point whose mean Kane energy is 1 eV or more lies 2.54 eV higher.", "The polarisations' onsets lie close together: their spread, from where one reaches 1 per μm to where all do, is 0.06 eV.", "Up to 8 eV, the mean ε₂, smoothed by 0.1 eV, has peaks of 2.4 at 1.8 eV, 2.2 at 3.2 eV, 2.9 at 3.9 eV and 7.2 at 7.0 eV.", "Light of 589 nm lies above the direct gap, so the index there is the real part of a complex one, which we haven't tested and which can change fast with the wavelength. The mean index doesn't rise from 656 nm to 486, where it is 2.45 and 2.44, so it has no Abbe number.", "Sunlight (AM1.5G) offers 52.6 mA/cm² above the band gap of 0.84 eV, of which a film 500 nm thick on a mirror, with no reflection at its front, absorbs 29.1 by direct transitions. With only the radiative loss of a perfect absorber with that gap, a film's efficiency would be 14.3%. With so indirect a gap a real film also absorbs with a phonon's help, as silicon does, and could be far more efficient. That is as uncertain as the absorption near the edge.", "The shift exceeds the gap that it corrects, so the strength of the absorption near the edge is uncertain. Where that absorption is strong, the index is uncertain too, even at long wavelengths. In a magnet one shift for all transitions is crude, and those within an ion's own shell, which colour many such crystals, are missing. If p, d or f levels of Bi form a band edge, spin–orbit coupling mixes them, which can brighten a weak or forbidden transition, though not one that parity forbids.", "The remaining notes are on the crystal's structure and ground state.", "The crystal's relaxation began in space group P4_2nm with 18 atoms in the primitive cell, and didn't keep that symmetry.", "Its opposed Cr moments are equal, as in an antiferromagnet, and it counts as ferrimagnetic only because no symmetry relates their sites.", "Against the structure on which the magnetic orders were first compared, the lowest one's relaxation strains the crystal by up to 1.1% and shifts atoms by up to 0.15 Å."]}, "run_times": {"this_property": ["HSE06 single point with band energies, 2 runs (18 atoms, 54 k-points, bands at 5 k-points, spin-polarised): 65 to 69 s each on 16 vCPUs (AMD EPYC).", "PBEsol+U single point, 2 runs (18 atoms, 16 k-points, spin-polarised): 11 s each on 4 vCPUs (AMD EPYC).", "PBEsol+U search for the lowest filling of the orbitals (18 atoms, 16 k-points, spin-polarised, light settings): 22 s on 4 vCPUs (AMD EPYC).", "r²SCAN+U single point with independent-particle optics (18 atoms, 192 k-points, 48-point k-mesh for the optics, 148 bands, k·p interpolation between the k-points, spin-polarised): 57 s on 16 vCPUs (AMD EPYC).", "r²SCAN+U single point with independent-particle optics (18 atoms, 192 k-points, 1 k-point for the optics, 43 empty bands, spin-polarised): 46 s on 16 vCPUs (AMD EPYC).", "Together these used 66 vCPU-minutes."]}}